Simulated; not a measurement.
{"formula": "YNiRu2Ga4", "space_group": "R-3m", "property": "Mössbauer parameters", "of": {"nucleus": "99Ru"}, "method": {"name": "r²SCAN", "program": "dft", "known_error": "In our tests its isomer shifts missed 11 measured ones by 0.06 mm/s on average, of a range of 1.9."}, "notes": ["The parameters are for atoms at rest. Velocities are for the γ ray of 89.4 keV. The coupling is eQVzz, for the excited level's tabulated quadrupole moment Q of +231 mb (Stone, IAEA, INDC(NDS)-0833, 2021).", "The isomer shift is against Ru metal, from the density at the nucleus by a straight line that is fitted to the measured shifts of 11 sites. Four of those are complex ions, which we calculated in salts of our own choice. We haven't compared this nucleus's calculated couplings with measured ones."], "values": {"sites": {"Ru": {"isomer_shift_mm_per_s": -0.44, "quadrupole_coupling_mm_per_s": 0.03, "Vzz_1e21_V_per_m2": 0.37, "asymmetry": 0, "Vzz_axis": "along c (towards a neighbouring Ga)"}}}, "structure": {"cell": {"a": 4.174, "c": 25.211}, "sites": [["Y", "3a", 0, 0, 0], ["Ni", "3b", 0, 0, 0.5], ["Ru", "6c", 0, 0, 0.2328], ["Ga", "6c", 0, 0, 0.1318], ["Ga", "6c", 0, 0, 0.402]], "relaxed_in": "r²SCAN", "starting_structure": "a calculated one from the Alexandria database"}, "ground_state": {"method": "r²SCAN", "program": "dft", "energy_above_hull_meV_per_atom": 92, "magnetic_order": "none"}, "notes_on_the_results": {"notes": ["By Löwdin's projections, Ru's d orbitals hold 7.59 electrons, and dxy + dx²−y² − (dxz + dyz)/2 − dz² is +0.01, with z along the axis of Vzz. These counts move charge from anions to cations, so they compare only between sites with like neighbours, and to about 0.03 electron. A positive imbalance makes Vzz more positive, but uneven p orbitals, which aren't counted, often outweigh it."]}, "run_times": {"this_property": ["r²SCAN single point with electric field gradients (8 atoms, 3,200 k-points): 17 s on 16 vCPUs (AMD EPYC).", "r²SCAN single point with electric field gradients (8 atoms, 1,350 k-points): 33 s on 4 vCPUs (AMD EPYC).", "r²SCAN single point (8 atoms, 722 k-points): 29 s on 4 vCPUs (AMD EPYC).", "Together these used 8.7 vCPU-minutes."]}}